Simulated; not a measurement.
{"formula": "LiTlY2Cl8", "space_group": "P2/m", "property": "electric field gradients and quadrupole couplings", "method": {"name": "r²SCAN+rVV10", "program": "dft", "known_error": "In our tests on 74 crystals, 83 quadrupole couplings of various elements lay typically 10% from the measured ones, and within 25% four times in five, though small ones can be far off."}, "notes": ["The gradients are for atoms at rest. Vzz is the tensor's principal value of largest size. A coupling is the size of eQVzz/h, for the isotope's tabulated quadrupole moment Q (Stone, IAEA, INDC(NDS)-0833, 2021). A site's number counts its element's sites in the structure's order.", "Spin–orbit coupling is left out, which can move the gradients at and beside Tl. In our tests it moved some heavy elements' by next to nothing, and Bi's in Bi₂Se₃ by over half.", "We haven't compared a gradient at Tl with measurement, so the known error doesn't cover it.", "The remaining notes are on the crystal's structure and ground state.", "The gap of a halide in r²SCAN+rVV10 is typically 25 to 35% too narrow, by our tests."], "caution": "Some of these results are doubtful; see the notes after them.", "structure": {"cell": {"a": 6.294, "b": 8.224, "c": 6.511, "beta": 94.92}, "sites": [["Li", "1a", 0, 0, 0], ["Tl", "1b", 0, 0.5, 0], ["Y", "2l", 0.5, 0.2405, 0.5], ["Cl", "2m", 0.2668, 0, 0.6467], ["Cl", "2n", 0.276, 0.5, 0.619], ["Cl", "4o", 0.2566, 0.211, 0.1615]], "relaxed_in": "r²SCAN+rVV10", "starting_structure": "a calculated one from the Alexandria database"}, "values": {"sites": {"Li": {"Vzz_1e21_V_per_m2": 0.118, "asymmetry": 0.54, "isotope": "7Li", "quadrupole_coupling_size_MHz": 0.114, "highest_NQR_line_MHz": 0.06}, "Tl": {"Vzz_1e21_V_per_m2": 10.1, "asymmetry": 0.88}, "Y": {"Vzz_1e21_V_per_m2": -6.88, "asymmetry": 0.93}, "Cl1": {"Vzz_1e21_V_per_m2": -8.05, "asymmetry": 0.11, "Vzz_axis": "at 88° to its shortest bond (to Y)", "isotope": "35Cl", "quadrupole_coupling_size_MHz": 15.9, "highest_NQR_line_MHz": 7.97}, "Cl2": {"Vzz_1e21_V_per_m2": -4.73, "asymmetry": 0.84, "Vzz_axis": "at 84° to its shortest bond (to Y)", "isotope": "35Cl", "quadrupole_coupling_size_MHz": 9.35, "highest_NQR_line_MHz": 5.2}, "Cl3": {"Vzz_1e21_V_per_m2": 4.56, "asymmetry": 0.43, "Vzz_axis": "towards a neighbouring Y", "isotope": "35Cl", "quadrupole_coupling_size_MHz": 9.0, "highest_NQR_line_MHz": 4.64}}}, "ground_state": {"method": "r²SCAN+rVV10", "program": "dft", "energy_above_hull_meV_per_atom": 84, "magnetic_order": "none"}, "notes_on_the_results": {"notes": ["By Löwdin's projections, Cl1's p orbital along the axis of Vzz holds 1.90 electrons, and the two across it 1.79 each on average; Cl2's p orbital along the axis of Vzz holds 1.88 electrons, and the two across it 1.79 each on average; Cl3's p orbital along the axis of Vzz holds 1.80 electrons, and the two across it 1.87 each on average. These counts move charge from anions to cations, so they compare only between sites with like neighbours, and to about 0.03 electron. In our tests an imbalance of under 0.2 electron followed the gradient poorly.", "Where the asymmetry is near 1, Vzz's sign and axis say little."]}, "run_times": {"this_property": ["r²SCAN+rVV10 single point with electric field gradients (12 atoms, 120 k-points): 11 s on 16 vCPUs (Intel Xeon).", "r²SCAN+rVV10 single point (12 atoms, 120 k-points): 17 s on 16 vCPUs (Intel Xeon).", "Together these used 7.5 vCPU-minutes."]}}